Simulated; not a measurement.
{"material": "monolayer ZrS₂ on Tl(0001)", "family": "contacts to monolayer semiconductors", "design": {"channel": "ZrS2", "contact": "Tl", "face": null}, "system": "monolayer ZrS₂ on Tl(0001)", "channel": "ZrS₂", "contact": "Tl", "contact_structure": "hcp", "contact_face": "(0001)", "method": "One unstrained sheet on a slab of the contact, relaxed in r²SCAN+rVV10 by our DFT code, with 0.1 eV of Gaussian smearing, from a structure that the learned potential PET-MAD had chosen and relaxed. The Fermi level and the electrostatic potential are from r²SCAN+rVV10 single points in our DFT code. The work of separation is from r²SCAN+rVV10 single points on the whole and its two parts, in our DFT code. The free sheet's HSE06 band edges, from our DFT code, with corrections for spin–orbit coupling and the k-mesh from r²SCAN+rVV10 in VASP 6.6.1 (our patched build), are placed by the electrostatic potential at the sheet's innermost atoms. The values are the cells' weighted mean. The sheet can shift the work function even of this contact's underside, so that is taken from a single point on each bare slab, with the contact's atoms left in place, in r²SCAN+rVV10 in our DFT code. The change in the vacuum level is counted from that bare underside too, so it includes any change that the sheet makes by moving the contact's top atoms.", "check_against_measurements": {"summary": "Against published spectra of 18 monolayers on clean conductors (such as those of Bruix et al.), hole barriers were 0.20 eV off (root mean square, and 0.64 at worst), and the change from one channel to another 0.13 eV off, while three monolayer transistors' electron barriers (Xing et al. and Liu et al.) were 0.16 to 0.63 eV under the calculated ones. The change from one contact to another is much less sure: in those spectra it was 0.23 eV off, no better than predicting no change (0.20), and in devices, mostly of thicker flakes that were calculated as one sheet, it was 0.34 eV off against 0.42, a gain that rests on one laboratory's series, with only 5 of 14 large calculated changes measured at half their size or more. One more measured contact gave no result, as its relaxation didn't settle. A later comparison, with one spectrum each of MoSSe, WSSe, PtTe₂, phosphorene, arsenene and PbI₂ (such as that of Sakano et al.), was worse: their hole barriers were 0.38 eV off (0.73 for phosphorene), and a change of channel 0.41 eV, against 0.73 for predicting none. Beyond those, only the dichalcogenides of Mo and W, PtSe₂, InSe and GaSe were compared. The other properties, the metallic compounds and most of the other contacts weren't.", "properties": {"electron barrier": {"bar": "missed, with an error of 0.23 eV in a change of contact in spectra, against 0.20 for predicting no change, though it met the bar in devices and, over all the spectra, for a change of channel", "least_change_taken_as_resolved": "0.45 eV"}, "hole barrier": {"bar": "missed, with an error of 0.23 eV in a change of contact in spectra, against 0.20 for predicting no change, though it met the bar in devices and, over all the spectra, for a change of channel", "least_change_taken_as_resolved": "0.45 eV"}}, "failed": {"a barrier's change between two contacts, against spectra": "an error in a change of 0.23 eV, against a bar of 0.40 and 0.20 for predicting no change, though it beat that against devices"}}, "limits": "This is an ideal, clean and static contact to an undoped sheet, unlike a metal that is evaporated straight onto one. The free sheet's edges are moved rigidly, which leaves out the contact's screening of the gap and the mixing of their states. Barriers read from transistors can be far lower. Only pure Fe, Co and Ni have spin, and no charge density wave is looked for, though a contact's free top layer can relax into one. A thin slab's work function and the change in its vacuum level swing with its thickness, and the sheet can settle differently on each slab. Here the two slabs' changes are 0.08 eV apart (2.3% of the work function).", "definitions": "The electron barrier is the sheet's conduction edge less the Fermi level, and the hole barrier the Fermi level less its valence edge. The spacing is between the two facing planes of atoms. The work of separation parts the two without letting either relax.", "free_sheet": {"structure": "1T", "lattice_A": [3.678, 3.678], "ionisation_energy_eV": 7.059, "electron_affinity_eV": 5.073}, "values": {"electron_barrier_eV": null, "hole_barrier_eV": null, "work_function_of_slab_underside_eV": 3.555, "vacuum_level_change_on_adding_sheet_eV": 1.675, "rigid_work_of_separation_J_per_m2": 0.631, "spacing_between_outer_planes_A": 2.846}, "cells": [{"contact_thickness": "4 planes", "contact_strains": [0.0074, 0.0074], "area_A2": 140.59, "weight": 0.5, "values": {"electron_barrier_eV": null, "hole_barrier_eV": null, "work_function_of_slab_underside_eV": 3.528, "vacuum_level_change_on_adding_sheet_eV": 1.715, "rigid_work_of_separation_J_per_m2": 0.612, "spacing_between_outer_planes_A": 2.876}, "largest_force_eV_per_A": 0.015, "structure_from_learned_potential": {"cell_A": [[-0.0, 12.741, 0.0], [-11.034, -6.371, 0.0], [0.0, 0.0, 28.222]], "symbols": ["Zr", "S", "S", "Zr", "S", "S", "Zr", "S", "S", "Zr", "S", "S", "Zr", "S", "S", "Zr", "S", "S", "Zr", "S", "S", "Zr", "S", "S", "Zr", "S", "S", "Zr", "S", "S", "Zr", "S", "S", "Zr", "S", "S", "Tl", "Tl", "Tl", "Tl", "Tl", "Tl", "Tl", "Tl", "Tl", "Tl", "Tl", "Tl", "Tl", "Tl", "Tl", "Tl", "Tl", "Tl", "Tl", "Tl", "Tl", "Tl", "Tl", "Tl", "Tl", "Tl", "Tl", "Tl", "Tl", "Tl", "Tl", "Tl", "Tl", "Tl", "Tl", "Tl", "Tl", "Tl", "Tl", "Tl", "Tl", "Tl", "Tl", "Tl", "Tl", "Tl", "Tl", "Tl", "Tl", "Tl", "Tl", "Tl"], "positions_A": [[-13.864, -2.059, 19.765], [-13.866, 0.065, 21.189], [-12.026, -0.998, 18.27], [-10.185, -2.059, 19.758], [-10.197, 0.055, 21.199], [-8.337, -0.986, 18.286], [-12.025, 1.126, 19.765], [-12.034, 3.245, 21.197], [-10.173, 2.183, 18.301], [-13.864, 4.311, 19.761], [-13.854, 6.431, 21.192], [-12.018, 5.362, 18.279], [-8.347, 1.125, 19.796], [-8.351, 3.251, 21.222], [-6.509, 2.195, 18.315], [-10.186, 4.311, 19.787], [-10.189, 6.445, 21.198], [-8.347, 5.364, 18.307], [-12.024, 7.496, 19.758], [-12.022, 9.619, 21.185], [-10.183, 8.555, 18.269], [-4.667, 1.126, 19.78], [-4.656, 3.249, 21.209], [-2.834, 2.19, 18.278], [-6.506, 4.312, 19.801], [-6.505, 6.451, 21.204], [-4.682, 5.37, 18.29], [-8.346, 7.498, 19.771], [-8.348, 9.627, 21.19], [-6.513, 8.56, 18.273], [-4.668, 7.497, 19.76], [-4.666, 9.621, 21.188], [-2.828, 8.555, 18.266], [-6.506, 10.684, 19.765], [-6.5, 12.798, 21.208], [-4.664, 11.753, 18.278], [-0.014, -0.008, 15.359], [-0.884, 3.418, 15.402], [-3.432, 0.955, 15.361], [-5.978, -1.473, 15.364], [-8.512, -3.927, 15.384], [-1.739, 6.853, 15.378], [-4.28, 4.381, 15.329], [-6.828, 1.948, 15.3], [-9.378, -0.488, 15.339], [-2.563, 10.278, 15.382], [-5.131, 7.821, 15.373], [-7.662, 5.373, 15.312], [-10.207, 2.936, 15.301], [-1.98, -0.49, 12.478], [-2.829, 2.94, 12.478], [-5.376, 0.49, 12.478], [-7.922, -1.96, 12.478], [-10.468, -4.41, 12.478], [-3.678, 6.371, 12.478], [-6.224, 3.92, 12.478], [-8.771, 1.47, 12.478], [-0.283, 5.391, 12.478], [-4.527, 9.801, 12.478], [-7.073, 7.351, 12.478], [-9.62, 4.9, 12.478], [-1.132, 8.821, 12.478], [0.0, 0.0, 9.776], [-0.849, 3.43, 9.776], [-3.395, 0.98, 9.776], [-5.942, -1.47, 9.776], [-8.488, -3.92, 9.776], [-1.698, 6.861, 9.776], [-4.244, 4.41, 9.776], [-6.79, 1.96, 9.776], [-9.337, -0.49, 9.776], [-2.546, 10.291, 9.776], [-5.093, 7.841, 9.776], [-7.639, 5.391, 9.776], [-10.186, 2.94, 9.776], [-1.98, -0.49, 7.0], [-2.829, 2.94, 7.0], [-5.376, 0.49, 7.0], [-7.922, -1.96, 7.0], [-10.468, -4.41, 7.0], [-3.678, 6.371, 7.0], [-6.224, 3.92, 7.0], [-8.771, 1.47, 7.0], [-0.283, 5.391, 7.0], [-4.527, 9.801, 7.0], [-7.073, 7.351, 7.0], [-9.62, 4.9, 7.0], [-1.132, 8.821, 7.0]]}, "structure_after_dft": {"cell_A": [[-0.0, 12.741, 0.0], [-11.034, -6.371, 0.0], [0.0, 0.0, 28.222]], "symbols": ["Zr", "S", "S", "Zr", "S", "S", "Zr", "S", "S", "Zr", "S", "S", "Zr", "S", "S", "Zr", "S", "S", "Zr", "S", "S", "Zr", "S", "S", "Zr", "S", "S", "Zr", "S", "S", "Zr", "S", "S", "Zr", "S", "S", "Tl", "Tl", "Tl", "Tl", "Tl", "Tl", "Tl", "Tl", "Tl", "Tl", "Tl", "Tl", "Tl", "Tl", "Tl", "Tl", "Tl", "Tl", "Tl", "Tl", "Tl", "Tl", "Tl", "Tl", "Tl", "Tl", "Tl", "Tl", "Tl", "Tl", "Tl", "Tl", "Tl", "Tl", "Tl", "Tl", "Tl", "Tl", "Tl", "Tl", "Tl", "Tl", "Tl", "Tl", "Tl", "Tl", "Tl", "Tl", "Tl", "Tl", "Tl", "Tl"], "positions_A": [[-13.863, -2.051, 19.664], [-13.866, 0.068, 21.088], [-12.025, -0.998, 18.159], [-10.179, -2.058, 19.659], [-10.195, 0.056, 21.097], [-8.338, -0.983, 18.176], [-12.026, 1.129, 19.662], [-12.035, 3.247, 21.095], [-10.174, 2.183, 18.194], [-13.864, 4.31, 19.65], [-13.852, 6.429, 21.088], [-12.012, 5.365, 18.163], [-8.341, 1.126, 19.697], [-8.349, 3.253, 21.12], [-6.506, 2.196, 18.209], [-10.188, 4.309, 19.686], [-10.187, 6.446, 21.093], [-8.346, 5.368, 18.197], [-12.025, 7.496, 19.656], [-12.02, 9.62, 21.081], [-10.181, 8.56, 18.156], [-4.663, 1.127, 19.678], [-4.653, 3.251, 21.106], [-2.829, 2.192, 18.166], [-6.505, 4.318, 19.699], [-6.503, 6.454, 21.101], [-4.682, 5.372, 18.178], [-8.343, 7.499, 19.666], [-8.343, 9.627, 21.086], [-6.512, 8.567, 18.156], [-4.666, 7.504, 19.654], [-4.662, 9.623, 21.086], [-2.828, 8.553, 18.149], [-6.498, 10.682, 19.658], [-6.496, 12.797, 21.105], [-4.659, 11.756, 18.16], [0.011, 0.02, 15.3], [-0.856, 3.427, 15.321], [-3.416, 0.967, 15.299], [-5.983, -1.484, 15.311], [-8.493, -3.929, 15.317], [-1.692, 6.868, 15.322], [-4.238, 4.376, 15.276], [-6.809, 1.948, 15.24], [-9.366, -0.478, 15.278], [-2.55, 10.314, 15.342], [-5.082, 7.814, 15.332], [-7.622, 5.382, 15.253], [-10.184, 2.968, 15.257], [-1.98, -0.49, 12.518], [-2.829, 2.94, 12.518], [-5.376, 0.49, 12.518], [-7.922, -1.96, 12.518], [-10.468, -4.41, 12.518], [-3.678, 6.371, 12.518], [-6.224, 3.92, 12.518], [-8.771, 1.47, 12.518], [-0.283, 5.391, 12.518], [-4.527, 9.801, 12.518], [-7.073, 7.351, 12.518], [-9.62, 4.9, 12.518], [-1.132, 8.821, 12.518], [0.0, 0.0, 9.899], [-0.849, 3.43, 9.899], [-3.395, 0.98, 9.899], [-5.942, -1.47, 9.899], [-8.488, -3.92, 9.899], [-1.698, 6.861, 9.899], [-4.244, 4.41, 9.899], [-6.79, 1.96, 9.899], [-9.337, -0.49, 9.899], [-2.546, 10.291, 9.899], [-5.093, 7.841, 9.899], [-7.639, 5.391, 9.899], [-10.186, 2.94, 9.899], [-1.98, -0.49, 7.192], [-2.829, 2.94, 7.192], [-5.376, 0.49, 7.192], [-7.922, -1.96, 7.192], [-10.468, -4.41, 7.192], [-3.678, 6.371, 7.192], [-6.224, 3.92, 7.192], [-8.771, 1.47, 7.192], [-0.283, 5.391, 7.192], [-4.527, 9.801, 7.192], [-7.073, 7.351, 7.192], [-9.62, 4.9, 7.192], [-1.132, 8.821, 7.192]]}}, {"contact_thickness": "5 planes", "contact_strains": [0.0074, 0.0074], "area_A2": 140.59, "weight": 0.5, "values": {"electron_barrier_eV": null, "hole_barrier_eV": null, "work_function_of_slab_underside_eV": 3.583, "vacuum_level_change_on_adding_sheet_eV": 1.635, "rigid_work_of_separation_J_per_m2": 0.65, "spacing_between_outer_planes_A": 2.816}, "largest_force_eV_per_A": 0.02, "structure_from_learned_potential": {"cell_A": [[-0.0, 12.741, 0.0], [-11.034, -6.371, 0.0], [0.0, 0.0, 30.973]], "symbols": ["Zr", "S", "S", "Zr", "S", "S", "Zr", "S", "S", "Zr", "S", "S", "Zr", "S", "S", "Zr", "S", "S", "Zr", "S", "S", "Zr", "S", "S", "Zr", "S", "S", "Zr", "S", "S", "Zr", "S", "S", "Zr", "S", "S", "Tl", "Tl", "Tl", "Tl", "Tl", "Tl", "Tl", "Tl", "Tl", "Tl", "Tl", "Tl", "Tl", "Tl", "Tl", "Tl", "Tl", "Tl", "Tl", "Tl", "Tl", "Tl", "Tl", "Tl", "Tl", "Tl", "Tl", "Tl", "Tl", "Tl", "Tl", "Tl", "Tl", "Tl", "Tl", "Tl", "Tl", "Tl", "Tl", "Tl", "Tl", "Tl", "Tl", "Tl", "Tl", "Tl", "Tl", "Tl", "Tl", "Tl", "Tl", "Tl", "Tl", "Tl", "Tl", "Tl", "Tl", "Tl", "Tl", "Tl", "Tl", "Tl", "Tl", "Tl", "Tl"], "positions_A": [[-13.866, -2.06, 22.516], [-13.869, 0.064, 23.938], [-12.029, -1.0, 21.02], [-10.188, -2.06, 22.509], [-10.201, 0.054, 23.95], [-8.342, -0.987, 21.036], [-12.028, 1.126, 22.514], [-12.038, 3.244, 23.946], [-10.175, 2.184, 21.051], [-13.867, 4.31, 22.509], [-13.857, 6.429, 23.942], [-12.019, 5.362, 21.029], [-8.35, 1.125, 22.547], [-8.354, 3.25, 23.973], [-6.512, 2.193, 21.065], [-10.188, 4.311, 22.538], [-10.192, 6.444, 23.948], [-8.348, 5.363, 21.057], [-12.027, 7.496, 22.509], [-12.025, 9.618, 23.936], [-10.185, 8.554, 21.02], [-4.67, 1.124, 22.53], [-4.658, 3.247, 23.959], [-2.836, 2.187, 21.028], [-6.509, 4.311, 22.552], [-6.506, 6.45, 23.954], [-4.685, 5.366, 21.039], [-8.348, 7.497, 22.522], [-8.351, 9.626, 23.94], [-6.516, 8.558, 21.022], [-4.67, 7.496, 22.509], [-4.669, 9.619, 23.936], [-2.83, 8.553, 21.015], [-6.509, 10.682, 22.515], [-6.503, 12.796, 23.957], [-4.668, 11.752, 21.026], [-0.024, -0.022, 18.124], [-0.891, 3.41, 18.176], [-3.435, 0.947, 18.126], [-5.981, -1.482, 18.129], [-8.52, -3.938, 18.152], [-1.746, 6.843, 18.143], [-4.289, 4.378, 18.093], [-6.828, 1.941, 18.07], [-9.378, -0.5, 18.103], [-2.571, 10.264, 18.149], [-5.143, 7.811, 18.138], [-7.676, 5.361, 18.079], [-10.213, 2.919, 18.064], [-1.98, -0.49, 15.24], [-2.829, 2.94, 15.24], [-5.376, 0.49, 15.24], [-7.922, -1.96, 15.24], [-10.468, -4.41, 15.24], [-3.678, 6.371, 15.24], [-6.224, 3.92, 15.24], [-8.771, 1.47, 15.24], [-0.283, 5.391, 15.24], [-4.527, 9.801, 15.24], [-7.073, 7.351, 15.24], [-9.62, 4.9, 15.24], [-1.132, 8.821, 15.24], [0.0, 0.0, 12.508], [-0.849, 3.43, 12.508], [-3.395, 0.98, 12.508], [-5.942, -1.47, 12.508], [-8.488, -3.92, 12.508], [-1.698, 6.861, 12.508], [-4.244, 4.41, 12.508], [-6.79, 1.96, 12.508], [-9.337, -0.49, 12.508], [-2.546, 10.291, 12.508], [-5.093, 7.841, 12.508], [-7.639, 5.391, 12.508], [-10.186, 2.94, 12.508], [-1.98, -0.49, 9.787], [-2.829, 2.94, 9.787], [-5.376, 0.49, 9.787], [-7.922, -1.96, 9.787], [-10.468, -4.41, 9.787], [-3.678, 6.371, 9.787], [-6.224, 3.92, 9.787], [-8.771, 1.47, 9.787], [-0.283, 5.391, 9.787], [-4.527, 9.801, 9.787], [-7.073, 7.351, 9.787], [-9.62, 4.9, 9.787], [-1.132, 8.821, 9.787], [0.0, 0.0, 7.0], [-0.849, 3.43, 7.0], [-3.395, 0.98, 7.0], [-5.942, -1.47, 7.0], [-8.488, -3.92, 7.0], [-1.698, 6.861, 7.0], [-4.244, 4.41, 7.0], [-6.79, 1.96, 7.0], [-9.337, -0.49, 7.0], [-2.546, 10.291, 7.0], [-5.093, 7.841, 7.0], [-7.639, 5.391, 7.0], [-10.186, 2.94, 7.0]]}, "structure_after_dft": {"cell_A": [[-0.0, 12.741, 0.0], [-11.034, -6.371, 0.0], [0.0, 0.0, 30.973]], "symbols": ["Zr", "S", "S", "Zr", "S", "S", "Zr", "S", "S", "Zr", "S", "S", "Zr", "S", "S", "Zr", "S", "S", "Zr", "S", "S", "Zr", "S", "S", "Zr", "S", "S", "Zr", "S", "S", "Zr", "S", "S", "Zr", "S", "S", "Tl", "Tl", "Tl", "Tl", "Tl", "Tl", "Tl", "Tl", "Tl", "Tl", "Tl", "Tl", "Tl", "Tl", "Tl", "Tl", "Tl", "Tl", "Tl", "Tl", "Tl", "Tl", "Tl", "Tl", "Tl", "Tl", "Tl", "Tl", "Tl", "Tl", "Tl", "Tl", "Tl", "Tl", "Tl", "Tl", "Tl", "Tl", "Tl", "Tl", "Tl", "Tl", "Tl", "Tl", "Tl", "Tl", "Tl", "Tl", "Tl", "Tl", "Tl", "Tl", "Tl", "Tl", "Tl", "Tl", "Tl", "Tl", "Tl", "Tl", "Tl", "Tl", "Tl", "Tl", "Tl"], "positions_A": [[-13.866, -2.052, 22.344], [-13.87, 0.068, 23.764], [-12.028, -1.001, 20.832], [-10.182, -2.059, 22.342], [-10.197, 0.057, 23.774], [-8.344, -0.985, 20.847], [-12.029, 1.13, 22.339], [-12.038, 3.246, 23.769], [-10.178, 2.182, 20.863], [-13.868, 4.308, 22.322], [-13.855, 6.426, 23.764], [-12.012, 5.366, 20.833], [-8.344, 1.125, 22.373], [-8.352, 3.251, 23.794], [-6.509, 2.195, 20.879], [-10.191, 4.309, 22.362], [-10.19, 6.443, 23.771], [-8.348, 5.368, 20.868], [-12.029, 7.493, 22.338], [-12.024, 9.619, 23.76], [-10.185, 8.56, 20.832], [-4.667, 1.124, 22.354], [-4.657, 3.25, 23.781], [-2.83, 2.19, 20.839], [-6.507, 4.317, 22.375], [-6.504, 6.453, 23.776], [-4.683, 5.369, 20.847], [-8.344, 7.498, 22.347], [-8.344, 9.626, 23.764], [-6.516, 8.565, 20.826], [-4.667, 7.504, 22.328], [-4.665, 9.622, 23.76], [-2.83, 8.551, 20.817], [-6.5, 10.68, 22.333], [-6.498, 12.796, 23.779], [-4.662, 11.756, 20.828], [0.028, 0.038, 18.031], [-0.855, 3.425, 18.057], [-3.422, 0.949, 18.034], [-6.002, -1.49, 18.038], [-8.487, -3.925, 18.053], [-1.692, 6.871, 18.054], [-4.227, 4.345, 18.004], [-6.818, 1.938, 17.959], [-9.387, -0.463, 18.01], [-2.546, 10.323, 18.078], [-5.072, 7.801, 18.067], [-7.6, 5.379, 17.977], [-10.18, 2.995, 17.982], [-1.98, -0.49, 15.247], [-2.829, 2.94, 15.247], [-5.376, 0.49, 15.247], [-7.922, -1.96, 15.247], [-10.468, -4.41, 15.247], [-3.678, 6.371, 15.247], [-6.224, 3.92, 15.247], [-8.771, 1.47, 15.247], [-0.283, 5.391, 15.247], [-4.527, 9.801, 15.247], [-7.073, 7.351, 15.247], [-9.62, 4.9, 15.247], [-1.132, 8.821, 15.247], [0.0, 0.0, 12.608], [-0.849, 3.43, 12.608], [-3.395, 0.98, 12.608], [-5.942, -1.47, 12.608], [-8.488, -3.92, 12.608], [-1.698, 6.861, 12.608], [-4.244, 4.41, 12.608], [-6.79, 1.96, 12.608], [-9.337, -0.49, 12.608], [-2.546, 10.291, 12.608], [-5.093, 7.841, 12.608], [-7.639, 5.391, 12.608], [-10.186, 2.94, 12.608], [-1.98, -0.49, 9.991], [-2.829, 2.94, 9.991], [-5.376, 0.49, 9.991], [-7.922, -1.96, 9.991], [-10.468, -4.41, 9.991], [-3.678, 6.371, 9.991], [-6.224, 3.92, 9.991], [-8.771, 1.47, 9.991], [-0.283, 5.391, 9.991], [-4.527, 9.801, 9.991], [-7.073, 7.351, 9.991], [-9.62, 4.9, 9.991], [-1.132, 8.821, 9.991], [0.0, 0.0, 7.287], [-0.849, 3.43, 7.287], [-3.395, 0.98, 7.287], [-5.942, -1.47, 7.287], [-8.488, -3.92, 7.287], [-1.698, 6.861, 7.287], [-4.244, 4.41, 7.287], [-6.79, 1.96, 7.287], [-9.337, -0.49, 7.287], [-2.546, 10.291, 7.287], [-5.093, 7.841, 7.287], [-7.639, 5.391, 7.287], [-10.186, 2.94, 7.287]]}}], "notes_on_the_results": {"why_null": "Values of electron_barrier_eV and hole_barrier_eV that aren't known to be sound are left out."}, "run_times": ["starting structure from the learned potential PET-MAD, 2 runs (88 to 101 atoms): 35 to 38 s each on 16 vCPUs (AMD EPYC).", "r²SCAN+rVV10 relaxation in our DFT code (88 atoms): 330 s on 16 vCPUs (AMD EPYC).", "r²SCAN+rVV10 single point in our DFT code, 2 runs (88 to 101 atoms): 188 to 258 s each on 60 vCPUs (AMD EPYC).", "r²SCAN+rVV10 single points on the whole and its two parts in our DFT code (88 atoms): 220 s on 16 vCPUs (AMD EPYC).", "r²SCAN+rVV10 relaxation in our DFT code (101 atoms): 554 s on 60 vCPUs (AMD EPYC).", "r²SCAN+rVV10 single points on the whole and its two parts in our DFT code (101 atoms): 292 s on 60 vCPUs (AMD EPYC).", "single point in r²SCAN+rVV10, in our DFT code, 2 runs (52 to 65 atoms): 66 to 193 s each on 16 vCPUs (AMD EPYC, Intel Xeon)."]}